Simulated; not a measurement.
{"what": "The passage of one Cd atom through monolayer 1T-HfSe₂ with no defect.", "series": ["Metals through monolayer 1T-HfSe₂ with no defect (the metal changes)", "Cd through openings in monolayer 1T-HfSe₂ (the opening changes)", "Cd through sheets with no defect (the sheet changes)"], "method": "Plane-wave PAW DFT in our DFT code, with a smooth cutoff about 450 eV, Gaussian smearing of 0.01 eV, a dipole correction and a search for lower electronic states at each minimum and top. Structures, and every value that names no other method, are from r²SCAN+rVV10 on Γ alone, at its own lattice constant. The values of HSE06+rVV10, rev-vdW-DF2, RPBE are single points at those structures, and not their own minima or saddles. HSE06's rVV10 has our DFT code's own fitted damping. RPBE has no dispersion. Each value under energies includes the change that r²SCAN+rVV10 gave on a Γ-centred 3×3 k-mesh. The periodic cell is neutral, with one guest, and the sheet free-standing, with no substrate, metal film or field. Energies are static, with no zero-point or thermal terms, and with collinear spin and no spin–orbit coupling.", "search": "The learned potential PET-MAD-S 1.6 proposed the structures: it dropped the atom on up to ten spots of each face (or of one, where they're alike) and put it at 16 random places in the sheet, all within 2.5 Å of the cell's middle, and relaxed 12 ways through, of which 1 had its minima relaxed in DFT. The minima and tops given here were then relaxed in r²SCAN+rVV10, with every atom free and the cell fixed, the tops by a climbing elastic band. The atom was also dropped on any of the usual sites that those lacked in r²SCAN+rVV10 itself. The path is the lowest over all those hops, which may be joined through copies by symmetry. Hops that looked far lower than the highest weren't climbed. No path was tried on which the atom stays behind in place of one of the sheet's, so a lower route may exist. The landings and the path were chosen on the coarser k-mesh. In choosing the deepest minimum, one more within 0.15 eV of the lowest was also compared on the finer one.", "lab_check": "The barriers are unchecked, as we found no measured one for a metal's passage through a known opening. Against related measurements, mostly on supported sheets or bulk crystals, r²SCAN+rVV10 missed two of our marks. Taking a top under the free atom's energy plus 0.3 eV as passable, it gave 4 of 5 reported outcomes (3 of them inferred with DFT's help), but not the only one that was blocked, Au at bilayer silica. For K on graphene it gave a binding 46% (0.46 eV) stronger, and a height just over 7% lower, than those on graphite, against marks of 25% and 7%. It met our marks on 6 bond lengths in graphene's holes (1.2% off on average; 4 are EXAFS fits of N-doped carbon powders) and on adatoms' sites and magnetism (5 of 6 right, but not Co's site).", "known_errors": "The search can miss a lower path or minimum. A second one, with other random starts and twice the effort, moved 5 of 58 random cases' barriers by over 0.1 eV: one down by 0.4 eV (53%), and four up by 8 to 14%. Another learned potential led DFT to a barrier over 0.1 eV lower in 2 of 27 (by 4 to 5%), and to such a deeper minimum in 1 of 28 (by 7% of its binding). Cells about twice as large moved 10 barriers by 0.05 eV on average (1.5% of their mean, but 45% of the smallest), and their binding energies by up to 7%, though the cases that depend most on the k-mesh weren't among them. In 4 cases VASP, on the same structures, differed by up to 0.02 eV in the barrier (at most 8%) and up to 0.13 eV in the binding energy (29% of that one).", "definitions": "A minimum counts if the guest has pulled none of the sheet's atoms from its place, or else only where no other was found. A landing is the lowest such one that an atom dropped from that side relaxed into, which can lie within the sheet, or at which the proposed paths stopped at over 2.1 Å from the middle on that side, if the way from there has the same top. A barrier is the path's top over that landing, so it leaves out the energy to get away again afterwards. The binding energy is the free atom's and the empty sheet's, less that of the deepest minimum that counts, which needn't lie on the path. A height is over the sheet's middle plane, as that lies about the atom. The solid metal is hcp Cd.", "doubts": ["Some of these results are doubtful; see the notes after them."], "empty_sheet": {"cell": "Hf16Se32", "unstrained_lattice_constant_A": 3.755, "faces_are_alike": true, "widest_straight_channel_radius_to_the_nuclei_A": 1.24, "cell_moment_muB": {"r²SCAN+rVV10": 0.0, "HSE06+rVV10": 0.0, "rev-vdW-DF2": 0.0, "RPBE": 0.0}, "highest_filled_and_lowest_empty_level_from_the_upper_vacuum_eV": {"r²SCAN+rVV10": [-5.88, -4.96], "HSE06+rVV10": [-6.13, -4.84]}}, "free_atom_moment_muB": {"r²SCAN+rVV10": 0.0, "HSE06+rVV10": 0.0, "rev-vdW-DF2": 0.0, "RPBE": 0.0}, "energies": {"barrier_from_above_eV": {"r²SCAN+rVV10": 3.87, "HSE06+rVV10": 3.92, "rev-vdW-DF2": 3.58, "RPBE": 3.86}, "binding_energy_eV": {"r²SCAN+rVV10": 0.25, "HSE06+rVV10": 0.26, "rev-vdW-DF2": 0.18, "RPBE": -0.16}, "top_over_the_free_atom_eV": {"r²SCAN+rVV10": 3.61, "HSE06+rVV10": 3.66, "rev-vdW-DF2": 3.4, "RPBE": 4.02}, "deepest_minimum_over_the_solid_metal_eV": {"r²SCAN+rVV10": 1.07}, "top_over_the_solid_metal_eV": {"r²SCAN+rVV10": 4.94}}, "agreement": {"barrier_from_above": "The 4 functionals span 0.34 eV (9% of r²SCAN+rVV10's value), and agree on the sign.", "binding_energy": "The 4 functionals span 0.42 eV (168% of r²SCAN+rVV10's value), and differ in sign.", "top_over_the_free_atom": "The 4 functionals span 0.62 eV (17% of r²SCAN+rVV10's value), and agree on the sign."}, "rates": {"about": "log₁₀ of the passages a second of an atom at the upper landing, by Arrhenius's law with an assumed, and not calculated, attempt frequency of 10¹³ per second. It leaves out getting away on the far side, and the atom's leaving by easier ways.", "at_100_C": {"r²SCAN+rVV10": -39.3, "HSE06+rVV10": -39.9, "rev-vdW-DF2": -35.4, "RPBE": -39.1, "spread_in_decades": 4.6}, "at_400_C": {"r²SCAN+rVV10": -16.0, "HSE06+rVV10": -16.3, "rev-vdW-DF2": -13.8, "RPBE": -15.9, "spread_in_decades": 2.5}}, "landing_from_above": {"height_A": 4.14, "nearest_neighbours_A": {"Se": [3.35, 3.36, 3.37]}, "guest_hirshfeld_moment_muB": 0.0, "guest_bader_charge_e": 0.15, "largest_move_of_a_sheet_atom_A": 0.03, "cell_moment_muB": {"r²SCAN+rVV10": 0.0, "HSE06+rVV10": 0.0, "rev-vdW-DF2": 0.0, "RPBE": 0.0}, "highest_filled_and_lowest_empty_level_from_the_upper_vacuum_eV": {"r²SCAN+rVV10": [-5.54, -4.93], "HSE06+rVV10": [-5.64, -4.8]}}, "top_of_the_path": {"height_A": 0.07, "nearest_neighbours_A": {"Se": [2.51, 2.59], "Hf": [2.73, 2.8, 3.19]}, "guest_hirshfeld_moment_muB": 0.01, "guest_bader_charge_e": 0.55, "sheet_bonds_opened": ["Hf–Se from 2.67 to 4.76 Å", "Hf–Se from 2.67 to 4.35 Å"], "largest_move_of_a_sheet_atom_A": 1.23, "cell_moment_muB": {"r²SCAN+rVV10": 2.0, "HSE06+rVV10": 2.0, "rev-vdW-DF2": 0.0, "RPBE": 0.0}, "about_the_moments": "On the finer k-mesh r²SCAN+rVV10 gives the cell 1.09 μB, so these moments, and the splitting of any levels, come partly from the coarser one.", "highest_filled_and_lowest_empty_level_from_the_upper_vacuum_eV": {"r²SCAN+rVV10": [-4.99, -4.88], "HSE06+rVV10": [-5.05, -4.76]}, "energy_of_bending_the_sheet_alone_eV": 3.88}, "path": {"about": "From above to below, in r²SCAN+rVV10, without the finer mesh. Energies count from the landing from above, and the images' include the smearing's entropy.", "steps": [{"minimum_eV": 0.0, "height_A": 4.14, "nearest_neighbours_A": {"Se": [3.35, 3.36, 3.37]}}, {"hop": "climbed", "top_eV": 3.15, "images_height_A": [4.14, 4.51, 3.98, 2.76, 1.55, 0.07, -1.32, -2.76, -4.14], "images_eV": [0.0, 0.06, 0.17, 1.23, 2.13, 3.17, 2.36, 1.23, 0.0], "images_cell_moment_muB": [0, 0, 0, 0, 0, 0, 0, 0, 0]}, {"minimum_eV": 0.0, "height_A": -4.14, "nearest_neighbours_A": {"Se": [3.35, 3.36, 3.37]}}]}, "structures": {"about": "Cartesian positions in Å, from r²SCAN+rVV10, of the guest and of 24 of the sheet's atoms about its way.", "cell": [[15.019, 0.0, 0.0], [-7.51, 13.007, 0.0], [0.0, 0.0, 17.0]], "empty": ["Hf -0.94 1.63 0.00", "Se 0.94 0.54 1.56", "Se -0.94 -0.54 -1.55", "Se -0.94 3.79 1.56", "Se -2.82 2.71 -1.56", "Hf 2.82 -4.88 0.00", "Hf 0.94 -1.63 0.00", "Se 2.82 -2.71 1.55", "Se 0.94 -3.79 -1.56", "Hf 2.81 1.63 0.00", "Se 4.69 0.54 1.56", "Se 2.82 -0.54 -1.56", "Hf 0.94 4.88 0.00", "Se 2.82 3.79 1.55", "Se 0.94 2.71 -1.56", "Hf 4.69 -1.62 0.00", "Se 4.69 -3.79 -1.56", "Se 4.69 2.71 -1.56", "Se -2.82 0.54 1.56", "Se -4.69 -0.54 -1.56", "Hf -0.94 -4.88 0.00", "Hf -2.82 -1.62 0.00", "Se -0.94 -2.71 1.56", "Se -2.82 -3.79 -1.55"], "landing_from_above": ["Cd -0.94 -0.55 4.13", "Hf -0.95 1.63 -0.03", "Se 0.93 0.53 1.55", "Se -0.94 -0.54 -1.57", "Se -0.94 3.78 1.55", "Se -2.82 2.72 -1.56", "Hf 2.81 -4.88 0.00", "Hf 0.94 -1.63 -0.03", "Se 2.81 -2.70 1.55", "Se 0.94 -3.80 -1.56", "Hf 2.81 1.62 0.01", "Se 4.69 0.54 1.56", "Se 2.82 -0.54 -1.56", "Hf 0.94 4.87 0.00", "Se 2.81 3.79 1.56", "Se 0.95 2.72 -1.56", "Hf 4.70 -1.63 0.00", "Se 4.70 -3.79 -1.55", "Se 4.69 2.71 -1.55", "Se -2.80 0.54 1.55", "Se -4.70 -0.54 -1.56", "Hf -0.94 -4.88 0.01", "Hf -2.81 -1.63 -0.02", "Se -0.94 -2.69 1.55", "Se -2.82 -3.80 -1.56"], "top_of_the_path": ["Cd 1.63 -0.02 0.11", "Hf -0.95 1.82 0.47", "Se 0.99 1.10 2.27", "Se -0.83 -0.34 -1.44", "Se -1.00 4.04 1.83", "Se -2.68 2.68 -1.36", "Hf 2.84 -5.11 -0.26", "Hf 0.81 -2.39 -0.96", "Se 2.57 -2.73 1.01", "Se 0.88 -4.48 -2.23", "Hf 3.01 2.28 0.88", "Se 4.64 0.33 1.54", "Se 2.74 -0.90 -2.06", "Hf 0.91 5.09 0.22", "Se 2.88 4.42 2.08", "Se 1.15 2.69 -0.99", "Hf 4.64 -1.70 -0.36", "Se 4.75 -3.92 -1.80", "Se 4.51 2.73 -1.23", "Se -2.80 0.42 1.68", "Se -4.65 -0.49 -1.56", "Hf -1.03 -5.06 -0.23", "Hf -2.79 -1.64 -0.05", "Se -0.76 -2.80 1.15", "Se -2.84 -3.75 -1.71"]}, "notes_on_the_results": {"doubts": ["The finer k-mesh moved r²SCAN+rVV10's barrier from 3.15 to 3.87 eV, so it probably depends on the cell's size too."]}, "run_times": ["relaxation with r²SCAN+rVV10 in our DFT code (3 atoms): 8 s on 8 vCPUs (AMD EPYC).", "starting structures, relaxed by the learned potential PET-MAD-S 1.6 (48 atoms): 27 s on 4 vCPUs (AMD EPYC).", "r²SCAN+rVV10 relaxations in our DFT code, with searches for lower electronic states, 8 runs (48 to 49 atoms): 54 to 321 s each on 16 vCPUs (AMD EPYC, Intel Xeon).", "a search for resting places and paths, by the learned potential PET-MAD-S 1.6 (49 atoms): 486 s on 8 vCPUs (AMD EPYC).", "r²SCAN+rVV10 climbing elastic band in our DFT code, with a search for lower electronic states at its top (49 atoms): 902 s on 16 vCPUs (Intel Xeon).", "single points in our DFT code, with searches for lower electronic states, by r²SCAN+rVV10, rev-vdW-DF2, RPBE, 5 runs (1 to 49 atoms): 18 to 1,468 s each on 16 vCPUs (AMD EPYC, Intel Xeon, Intel Xeon 6975P-C).", "HSE06+rVV10 single point in our DFT code, started from r²SCAN+rVV10's, with searches for lower electronic states, 2 runs (49 atoms): 30 s each on one H100.", "single points in our DFT code, with searches for lower electronic states, by r²SCAN+rVV10 (48 atoms): 100 s on 16 vCPUs (AMD EPYC).", "HSE06+rVV10 single point in our DFT code, started from r²SCAN+rVV10's, with searches for lower electronic states, 2 runs (1 to 48 atoms): 13 to 27 s each on one H200.", "r²SCAN+rVV10 relaxation of the solid metal in our DFT code (2 atoms): 8 s on 8 vCPUs (AMD EPYC)."]}